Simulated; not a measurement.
{"formula": "Sr2PdP", "space_group": "P2_1/m", "property": "magnetic ground state among collinear orders", "method": {"name": "r²SCAN+rVV10", "program": "dft", "known_error": "On metals with no moment on V to Ni or in an f shell in our tests, it told rightly whether a magnet has a net moment or is an antiferromagnet in 4 of 7, gave moments to 7 of 18 that have no magnetic order, and made weak magnets' moments several times too large. Its competing phases and elements may have used any of our builds. Put on one zero, their energies agreed within 0.13 meV per atom in nine of ten, but about one magnetic run in fifty ended in another state."}, "notes": ["This is the lowest state found from two collinear starts."], "caution": "Some of these results are doubtful; see the notes after them.", "structure": {"cell": {"a": 5.929, "b": 4.441, "c": 8.467, "beta": 108.26}, "sites": [["Sr", "2e", 0.2075, 0.25, 0.4203], ["Sr", "2e", 0.7105, 0.25, 0.9368], ["Pd", "2e", 0.185, 0.25, 0.7701], ["P", "2e", 0.6591, 0.25, 0.2891]], "relaxed_in": "r²SCAN+rVV10", "starting_structure": "a calculated one from the Alexandria database"}, "values": {"magnetic_order": "ferromagnetic", "kind_of_order_is_decided_in_this_method": false, "net_moment_μB_per_formula_unit": 0.12, "magnetisation_T": 0.014, "spin_polarisation_at_fermi_level_percent": -3}, "ground_state": {"method": "r²SCAN+rVV10", "program": "dft", "energy_above_hull_meV_per_atom": 127}, "notes_on_the_results": {"notes": ["The polarisation is averaged over about 0.1 eV, and is negative since it favours the minority spin.", "The magnetic order is undecided, since no order with opposed spins was tried. The values are for parallel spins. The moment lies between the atoms. DFT often gives a metal weak moments that the real one lacks, so this one's may not be real."]}}